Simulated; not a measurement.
{"formula": "LiSrTeI", "space_group": "R-3m", "property": "refractive index and optical absorption", "method": {"name": "r²SCAN+rVV10 by independent particles, moved to HSE06's gap, without excitons, local fields, phonons or spin–orbit coupling", "program": "dft", "known_error": "In our tests on 54 crystals with direct gaps over 1.2 eV, it missed the refractive index measured below the gap by 3% on average, while Abbe numbers were about a quarter too high, and absorption near the edge was often only half the measured."}, "notes": ["Local fields would lower the index and the absorption most for light polarised perpendicular to its layers. In our tests on four layered semiconductors, that index less the one within the layers was 0.2 to 0.6 too high, so a large birefringence may be half the real one, and a small one many times too small or of the wrong sign. If p, d or f levels of Te and I form a band edge, spin–orbit coupling mixes them, which can brighten a weak or forbidden transition, though not one that parity forbids, and can shrink the spread between polarisations.", "The onsets share the error of HSE06's gap. In our tests on 150 semiconductors to which it gave 1 to 4 eV, HSE06 missed the measured gap by 0.3 eV on average, and was up to about 1 eV too narrow in ionic ones.", "Coordinates of k are in the reciprocal axes of the conventional cell.", "The remaining notes are on the crystal's structure and ground state.", "The gap in r²SCAN+rVV10 is typically 20 to 30% too narrow, by our tests.", "With spin–orbit coupling a gap in r²SCAN+rVV10 is usually too narrow, so it needn't be nearer the real one than the gap without."], "caution": "Some of these results are doubtful; see the notes after them.", "values": {"refractive_index_at_long_wavelengths": 2.08, "electronic_permittivity": 4.32, "refractive_index_at_589_nm": 2.17, "refractive_index_at_589_nm_by_polarisation": {"across c": 2.17, "along c": 2.16}, "birefringence_at_long_wavelengths": 0.006, "birefringence_at_589_nm": 0.01, "abbe_number": 16, "onset_of_direct_absorption_at_1_per_μm_eV": 4.2, "onset_above_band_gap_eV": 0.64, "onset_of_direct_absorption_at_10_per_μm_eV": 4.41, "direct_absorption_at_589_nm_per_μm": 0, "efficiency_of_an_ideal_solar_cell_0.5_μm_thick_by_direct_absorption_percent": 0.0}, "structure": {"cell": {"a": 4.671, "c": 44.066}, "sites": [["Li", "6c", 0, 0, 0.1881], ["Sr", "6c", 0, 0, 0.4134], ["Te", "6c", 0, 0, 0.1246], ["I", "6c", 0, 0, 0.295]], "relaxed_in": "r²SCAN+rVV10", "starting_structure": "a calculated one from the Alexandria database"}, "ground_state": {"method": "r²SCAN+rVV10", "program": "dft", "energy_above_hull_meV_per_atom": 31, "magnetic_order": "none"}, "notes_on_the_results": {"notes": ["Every transition is moved up by 0.43 eV, which makes the least direct gap 4.10 eV, as in HSE06. The band gap in HSE06 is 3.55 eV, and without phonons nothing is absorbed between the two.", "The transition across r²SCAN+rVV10's least direct gap, at the zone-boundary point k = (0, 0.5, 1), is forbidden or nearly so: its Kane energy 2|p|²/m is under 0.01 eV. The first transition at that point whose mean Kane energy is 1 eV or more lies 0.35 eV higher.", "Some polarisation reaches 1 per μm at 4.17 eV, and at 4.29 eV all of them do, a spread of 0.12 eV. By axis, it is first reached at 4.17 eV across c and 4.29 eV along c.", "Up to 11 eV, the mean ε₂, smoothed by 0.1 eV, has peaks of 6.3 at 4.9 eV and 8.9 at 6.2 eV.", "Spin–orbit coupling, which is left out, narrows the least direct gap by 0.17 eV, and may move the onsets by as much."]}, "run_times": {"this_property": ["HSE06 single point with band energies (8 atoms, 16 k-points, bands at 2 k-points): 6 s on 16 vCPUs (AMD EPYC).", "r²SCAN+rVV10 single point with independent-particle optics (8 atoms, 100 k-points, 104 bands, k·p interpolation between the k-points): 37 s on 4 vCPUs (AMD EPYC).", "r²SCAN+rVV10 single point with independent-particle optics (8 atoms, 100 k-points, 1 k-point for the optics, 33 empty bands): 20 s on 4 vCPUs (AMD EPYC).", "Together these used 5.4 vCPU-minutes."]}}